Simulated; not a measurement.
{"formula": "Ba3SrAg", "space_group": "P2_1/m", "property": "Bader charges", "method": {"name": "r²SCAN, with Bader's analysis of the density", "program": "our DFT code", "known_error": "In our tests on over 100 crystals, our DFT code's and VASP's mean charges of an element differed by 0.01 e in the median, and by about 0.3 e at most, in perchlorates, where our DFT code's match a calculation with all the electrons."}, "notes": ["Sites are numbered by element in the order of the structure's list, and are given only where an element's atoms differ by 0.05 e or more.", "A Bader charge is not an oxidation state: in a salt it's usually smaller, and in an alloy it also counts how the atoms share the space.", "Our own script averages the atoms' charges, and gives any maximum of the density on a bond between two like atoms of a non-metal or metalloid to those atoms.", "Electrons between the atoms, as in an electride, count as an atom's unless the density has a maximum there."], "caution": "The crystal's structure or ground state is in some doubt; see the notes after the results.", "structure": {"cell": {"a": 7.788, "b": 8.351, "c": 8.738, "beta": 108.19}, "sites": [["Ba", "2e", 0.0436, 0.25, 0.3766], ["Ba", "4f", 0.511, 0.5, 0.7545], ["Sr", "2e", 0.0414, 0.25, 0.8816], ["Ag", "2e", 0.7098, 0.25, 0.5501]], "relaxed_in": "r²SCAN", "starting_structure": "a calculated one from the Alexandria database"}, "values": {"mean_charges_e": {"Ba": 0.64, "Sr": 0.03, "Ag": -1.86}, "charges_of_unlike_sites_e": {"Ba1": 0.79, "Ba2": 0.57}, "mean_basin_volumes_Å3": {"Ba": 49.5, "Sr": 62.6, "Ag": 56.7}, "electrons_outside_the_atoms_per_formula_unit": 0.09}, "ground_state": {"method": "r²SCAN", "program": "our DFT code", "energy_above_hull_meV_per_atom": 47, "magnetic_order": "none", "kind_of_order_is_decided_in_this_method": false}, "notes_on_the_results": {"notes": ["The density has maxima away from the nuclei, whose 0.09 electrons per formula unit belong to no atom.", "The remaining notes are on the crystal's structure and ground state.", "Another structure of this formula, one from Alexandria in space group Cm, lies 30 meV per atom below the crystal.", "No moments are counted, by the atomic spheres and the net moment, but the run that gives the ground state's energy is spin-polarised, which the real crystal may not be. Its spin density's absolute value adds up to 0.36 μB per atom. Other results here may be for a state without spin. A rougher run with a net moment of 1 μB held in the primitive cell lay 18.5 meV per atom lower, so a state with moments probably lies lower."]}, "run_times": {"this_property": ["Our DFT code, r²SCAN single point with Bader charges (10 atoms, 160 k-points, spin-polarised): 11 min on 16 vCPUs (AMD EPYC)."]}}